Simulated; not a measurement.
{"formula": "IrPt2Ag", "space_group": "R-3m", "property": "plasma frequency and Fermi velocity", "method": {"name": "r²SCAN", "program": "The DFT code and BoltzTraP2 26.3.1", "known_error": "In our tests on 28 metals, its plasma frequencies missed the measured ones by 13% in the median and were mostly too high, most of all in the magnets Fe and FeSn, at 1.7 and 2.6 times the measured."}, "notes": ["BoltzTraP2 interpolated the bands from 2475 irreducible k-points. The sums over the Fermi surface are at 300 K, without spin–orbit coupling. The plasma frequency is Drude's, unscreened. All electrons are taken to have one mean free path λ, which isn't calculated. Correlations that make electrons heavier are left out."], "structure": {"cell": {"a": 2.766, "c": 27.83}, "sites": [["Ir", "3a", 0, 0, 0], ["Pt", "6c", 0, 0, 0.2533], ["Ag", "3b", 0, 0, 0.5]], "relaxed_in": "r²SCAN", "starting_structure": "a calculated one from the Alexandria database"}, "values": {"plasma_frequency_eV": 5.89, "rms_fermi_velocity_1e5_m_per_s": 5.42, "resistivity_times_mean_free_path_1e-16_ohm_m2": 8.28, "lowest_plasma_frequency_eV": 3.8, "highest_plasma_frequency_eV": 6.69, "resistivity_times_mean_free_path_along_best_axis_1e-16_ohm_m2": 6.36, "resistivity_times_mean_free_path_along_worst_axis_1e-16_ohm_m2": 21.0}, "ground_state": {"method": "r²SCAN", "program": "dft", "energy_above_hull_meV_per_atom": 92, "magnetic_order": "none"}, "notes_on_the_results": {"notes": ["The plasma frequency is 6.69 eV in the ab plane and 3.80 along c, with a root mean square of 5.89. On their own k-mesh, these sums have 0.69 states per eV and atom at the Fermi level.", "The resistivity times λ is 6.36 × 10⁻¹⁶ Ω m² in the ab plane and 21.0 along c, with a harmonic mean of 8.28."]}, "run_times": {"this_property": ["r²SCAN single point with band energies, 5 runs (4 atoms, 784 k-points): from 13 s (bands at 140 k-points) to 28 s (bands at 320 k-points) on 4 vCPUs (Intel Xeon), summing to 97 s.", "r²SCAN single point with band energies, 3 runs (4 atoms, 784 k-points): from 8 s (bands at 1,064 k-points) to 9 s (bands at 1,237 k-points) on 16 vCPUs, summing to 25 s.", "BoltzTraP2, band interpolation and Boltzmann transport, 4 runs (4 atoms, 9 bands): from 15 s (140 irreducible k-points) to 1.8 min (2,475 irreducible k-points) on 4 vCPUs (Intel Xeon), summing to 2.7 min.", "Together these used 24 vCPU-minutes."]}}